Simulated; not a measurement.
{"material": "amorphous Al₀.₇La₀.₃O₁.₅ on 4H-SiC", "family": "amorphous insulators on GaN and silicon carbide", "design": {"channel": "4H-SiC", "host": "Al", "guest": "La", "share": 0.3, "nitrogen": 0}, "what": "one cell of amorphous Al₀.₇La₀.₃O₁.₅", "formula": "Al31La13O66", "method": "Quenched from the melt with the learned potential PET-MAD, which also gave the vibrations, and relaxed with its cell in r²SCAN (our DFT code). The gap with vibrations is from one snapshot, so its difference from the gap at rest is noisy. A gap is at Γ. It passes over one filled level for every 20 anions, and up to as many empty ones that are spread over fewer than ten atoms. Our DFT code is version 0.2.0, and VASP is version 6.6.1, in our patched build r10. PET-MAD gives forces in two ways, as the gradient of its energy and by a quicker direct prediction, which needn't agree with it. This cell was quenched with the gradient, and the glasses in the method's own check against measurements with the direct forces. The optical permittivity is from r²SCAN in VASP.", "check_against_measurements": {"summary": "Barriers for holes were compared with 18 photoemission values from three groups, mostly of simple oxides on GaN. A change of insulator within one group's values was 0.63 eV off, against 1.03 eV for predicting no change, but among the metal oxides alone it was hardly better than predicting no change. Barriers for electrons failed the same check (1.6 eV off, no better than no change), and oxynitrides, the interface's own dipole and the other properties are unchecked.", "properties": {"barrier for holes": {"bar": "missed, with an error in a change of 0.63 eV, where 0.5 was allowed and predicting no change gives 1.03", "least_change_taken_as_resolved": "0.65 eV"}}, "failed": {"barrier for electrons": "an error in a change of 1.63 eV, against a bar of 0.50 and 1.60 for predicting no change"}}, "known_limit": "Against 12 measured cases on GaN and SiC, ten of this method's conduction edges were within about 0.8 eV, as often high as low. MgO's was about 3 eV too low, and that of an oxide of Al and Ti 1.5 eV too high. So a change in the barrier for electrons between insulators was no better than predicting none.", "caveats": ["By our own rule, a cell is partly crystallised if its cations' strongest Bragg peak is over half a perfect crystal's. Glassy ones have 0.15 to 0.4 of it, and some lie between.", "The hybrid's gaps of these glasses can miss those of real films by about 2 eV either way. Silica's is 9.9 eV against a measured 8.9 (Afanas'ev and Stesmans, 2000), and MgO's barriers on GaN are 2.3 eV for holes and 0.1 for electrons, against a measured 1.2 and 2.8 (Supardan and colleagues, 2019)."], "quench_ps": 13.8, "partly_crystallised": false, "density_g_cm3": 4.181, "optical_permittivity_zz": 3.143, "gap_ev": {"r2scan": 4.365, "hse06": 5.416, "dielectric_dependent_pbe0": 6.793, "dielectric_dependent_pbe0_with_vibrations": 6.398}, "cations": {"Al": {"anions_around": 4.323, "median_bond_angstrom": 1.783}, "La": {"anions_around": 7.0, "median_bond_angstrom": 2.498}}, "largest_force_left_ev_angstrom": 0.06, "structure_from_learned_potential": {"lattice_angstrom": [[11.359, 0.0, 0.0], [0.0, 11.359, 0.0], [0.0, 0.0, 11.359]], "sites_fractional": [["Al", 0.1913, 0.2411, 0.1189], ["O", 0.2853, 0.3959, 0.7838], ["O", 0.6583, 0.5247, 0.2086], ["Al", 0.0125, 0.2323, 0.9573], ["O", 0.5333, 0.0982, 0.1732], ["O", 0.5775, 0.5868, 0.002], ["O", 0.7662, 0.5799, 0.5851], ["La", 0.8645, 0.1257, 0.6162], ["O", 0.5039, 0.2755, 0.6233], ["O", 0.3394, 0.5384, 0.5967], ["O", 0.711, 0.7982, 0.4849], ["O", 0.1094, 0.6849, 0.5352], ["O", 0.1779, 0.9742, 0.1253], ["O", 0.6661, 0.8003, 0.7187], ["La", 0.9369, 0.7875, 0.9137], ["Al", 0.8269, 0.9571, 0.3246], ["La", 0.4379, 0.5185, 0.1141], ["O", 0.4165, 0.0597, 0.6406], ["Al", 0.2006, 0.6528, 0.9997], ["Al", 0.5187, 0.136, 0.56], ["O", 0.501, 0.3383, 0.212], ["Al", 0.8055, 0.0603, 0.9495], ["Al", 0.7197, 0.5903, 0.0708], ["O", 0.9955, 0.5168, 0.669], ["La", 0.9199, 0.2456, 0.2707], ["O", 0.1798, 0.2615, 0.951], ["O", 0.9264, 0.0326, 0.235], ["O", 0.9902, 0.4189, 0.1717], ["O", 0.2523, 0.7871, 0.9455], ["Al", 0.1019, 0.0626, 0.7729], ["Al", 0.4568, 0.2301, 0.0991], ["O", 0.213, 0.1467, 0.7015], ["O", 0.9983, 0.8304, 0.1062], ["O", 0.2129, 0.3164, 0.5206], ["Al", 0.5372, 0.0166, 0.0052], ["Al", 0.2288, 0.8204, 0.786], ["O", 0.2948, 0.5529, 0.9248], ["La", 0.6396, 0.4281, 0.6655], ["O", 0.2486, 0.8077, 0.356], ["O", 0.2237, 0.0707, 0.4518], ["O", 0.2716, 0.6568, 0.1364], ["Al", 0.6948, 0.8427, 0.1128], ["Al", 0.6267, 0.3934, 0.2885], ["O", 0.5072, 0.548, 0.7703], ["O", 0.5853, 0.4523, 0.4253], ["Al", 0.8851, 0.4775, 0.5614], ["Al", 0.9233, 0.7437, 0.206], ["Al", 0.6486, 0.9539, 0.7467], ["La", 0.3475, 0.7406, 0.5363], ["O", 0.1012, 0.7332, 0.7839], ["Al", 0.948, 0.5029, 0.0457], ["O", 0.5143, 0.1619, 0.9647], ["O", 0.8687, 0.6193, 0.1368], ["Al", 0.2573, 0.9303, 0.0022], ["Al", 0.6265, 0.9268, 0.472], ["Al", 0.0295, 0.6668, 0.6674], ["O", 0.5692, 0.7839, 0.1775], ["Al", 0.2725, 0.044, 0.6001], ["O", 0.0215, 0.9995, 0.6593], ["O", 0.0059, 0.1788, 0.8089], ["O", 0.0491, 0.1706, 0.1007], ["O", 0.6939, 0.9827, 0.0396], ["O", 0.9049, 0.7573, 0.6711], ["O", 0.955, 0.4921, 0.4269], ["O", 0.4024, 0.9489, 0.0496], ["O", 0.4995, 0.1482, 0.4096], ["O", 0.3209, 0.1715, 0.1533], ["O", 0.0003, 0.1915, 0.4533], ["O", 0.8416, 0.207, 0.9895], ["O", 0.6385, 0.0283, 0.5966], ["O", 0.7941, 0.475, 0.9987], ["O", 0.8384, 0.3353, 0.5937], ["Al", 0.3525, 0.5475, 0.7571], ["O", 0.7097, 0.2604, 0.295], ["La", 0.608, 0.678, 0.3447], ["La", 0.4053, 0.2133, 0.804], ["La", 0.5297, 0.7275, 0.871], ["O", 0.0529, 0.6089, 0.9927], ["O", 0.3451, 0.7168, 0.7475], ["La", 0.1071, 0.342, 0.6955], ["La", 0.3587, 0.9884, 0.2598], ["O", 0.6839, 0.0137, 0.3506], ["O", 0.7115, 0.3215, 0.8095], ["O", 0.1654, 0.5542, 0.3241], ["O", 0.5412, 0.9489, 0.8568], ["O", 0.4902, 0.8659, 0.4364], ["O", 0.193, 0.9709, 0.861], ["O", 0.8799, 0.9694, 0.4669], ["Al", 0.8104, 0.3446, 0.9185], ["Al", 0.7648, 0.733, 0.6153], ["O", 0.1504, 0.2851, 0.2867], ["O", 0.9707, 0.3811, 0.9263], ["La", 0.3848, 0.4097, 0.4561], ["O", 0.9438, 0.9927, 0.971], ["Al", 0.1294, 0.4341, 0.2322], ["O", 0.2218, 0.4073, 0.1114], ["Al", 0.6077, 0.1413, 0.2994], ["Al", 0.0463, 0.6116, 0.4112], ["La", 0.063, 0.8951, 0.4836], ["Al", 0.0207, 0.9924, 0.1128], ["O", 0.3998, 0.61, 0.3441], ["O", 0.7399, 0.7448, 0.9997], ["O", 0.7931, 0.8302, 0.2372], ["O", 0.7715, 0.0284, 0.8012], ["Al", 0.2645, 0.3969, 0.949], ["O", 0.9881, 0.7359, 0.3431], ["O", 0.2374, 0.8946, 0.6356], ["Al", 0.2679, 0.6729, 0.2852], ["Al", 0.1503, 0.2111, 0.4297], ["O", 0.4055, 0.3457, 0.9921]]}, "structure_after_r2scan": {"lattice_angstrom": [[11.94, -0.112, 0.227], [-0.112, 10.967, 0.026], [0.227, 0.026, 11.224]], "sites_fractional": [["Al", 0.1926, 0.1999, 0.1106], ["O", 0.3011, 0.3735, 0.7918], ["O", 0.6642, 0.5292, 0.1947], ["Al", 0.9878, 0.2339, 0.956], ["O", 0.5227, 0.0913, 0.1802], ["O", 0.5949, 0.5969, 0.9813], ["O", 0.7664, 0.5725, 0.5922], ["La", 0.8741, 0.1479, 0.6438], ["O", 0.5023, 0.2628, 0.6405], ["O", 0.3053, 0.5208, 0.6064], ["O", 0.7222, 0.7988, 0.4822], ["O", 0.108, 0.6675, 0.5297], ["O", 0.1732, 0.0124, 0.1202], ["O", 0.6783, 0.802, 0.719], ["La", 0.9541, 0.7836, 0.9369], ["Al", 0.8231, 0.9748, 0.3353], ["La", 0.459, 0.5361, 0.1125], ["O", 0.4032, 0.0378, 0.6226], ["Al", 0.2058, 0.6429, 0.0067], ["Al", 0.5131, 0.1258, 0.565], ["O", 0.5025, 0.3455, 0.2261], ["Al", 0.7958, 0.0649, 0.9537], ["Al", 0.7269, 0.6056, 0.0586], ["O", 0.9826, 0.4966, 0.6689], ["La", 0.9051, 0.2771, 0.3355], ["O", 0.2448, 0.2124, 0.9557], ["O", 0.9212, 0.0588, 0.2468], ["O", 0.9754, 0.4202, 0.1865], ["O", 0.2178, 0.7919, 0.9519], ["Al", 0.1077, 0.0717, 0.7708], ["Al", 0.4505, 0.2378, 0.1122], ["O", 0.2113, 0.1461, 0.6791], ["O", 0.0058, 0.8494, 0.1243], ["O", 0.2424, 0.3051, 0.487], ["Al", 0.531, 0.0205, 0.0159], ["Al", 0.2167, 0.8149, 0.7855], ["O", 0.2948, 0.5479, 0.9192], ["La", 0.635, 0.419, 0.6587], ["O", 0.2583, 0.7974, 0.3495], ["O", 0.2125, 0.0552, 0.439], ["O", 0.2904, 0.6544, 0.1305], ["Al", 0.7003, 0.8536, 0.1178], ["Al", 0.633, 0.3966, 0.2808], ["O", 0.4979, 0.5501, 0.7414], ["O", 0.5969, 0.4611, 0.4224], ["Al", 0.876, 0.4645, 0.5639], ["Al", 0.9203, 0.7556, 0.2159], ["Al", 0.6534, 0.9587, 0.751], ["La", 0.3322, 0.7267, 0.5354], ["O", 0.093, 0.7221, 0.7781], ["Al", 0.9493, 0.507, 0.057], ["O", 0.5054, 0.1699, 0.9734], ["O", 0.8713, 0.633, 0.1341], ["Al", 0.2476, 0.9411, 0.0004], ["Al", 0.6274, 0.919, 0.4828], ["Al", 0.0243, 0.6514, 0.663], ["O", 0.5791, 0.7816, 0.1773], ["Al", 0.2659, 0.0331, 0.5846], ["O", 0.0132, 0.9939, 0.6845], ["O", 0.027, 0.1981, 0.8084], ["O", 0.0456, 0.1766, 0.0804], ["O", 0.6835, 0.9967, 0.0455], ["O", 0.914, 0.7529, 0.6419], ["O", 0.9538, 0.4837, 0.4291], ["O", 0.3886, 0.952, 0.0435], ["O", 0.5022, 0.1576, 0.4148], ["O", 0.3218, 0.1841, 0.1853], ["O", 0.0271, 0.2198, 0.5088], ["O", 0.8339, 0.2206, 0.9684], ["O", 0.6268, 0.0255, 0.6047], ["O", 0.8081, 0.4995, 0.9793], ["O", 0.8103, 0.323, 0.529], ["Al", 0.3486, 0.5367, 0.7583], ["O", 0.7054, 0.2593, 0.2822], ["La", 0.6089, 0.679, 0.3511], ["La", 0.3859, 0.1698, 0.8131], ["La", 0.5262, 0.7284, 0.8509], ["O", 0.0627, 0.61, 0.0169], ["O", 0.338, 0.7206, 0.7525], ["La", 0.1468, 0.3587, 0.6611], ["La", 0.3476, 0.9865, 0.2621], ["O", 0.6783, 0.0126, 0.3579], ["O", 0.7787, 0.3437, 0.762], ["O", 0.1546, 0.5467, 0.3061], ["O", 0.5433, 0.9546, 0.8594], ["O", 0.5024, 0.8388, 0.4556], ["O", 0.2023, 0.9795, 0.8514], ["O", 0.875, 0.0002, 0.4772], ["Al", 0.8328, 0.3694, 0.8976], ["Al", 0.7731, 0.732, 0.6121], ["O", 0.122, 0.2641, 0.283], ["O", 0.9791, 0.3916, 0.9378], ["La", 0.4065, 0.3888, 0.4409], ["O", 0.9262, 0.9995, 0.9819], ["Al", 0.1168, 0.4144, 0.219], ["O", 0.1981, 0.3844, 0.0936], ["Al", 0.6048, 0.1378, 0.2992], ["Al", 0.0448, 0.6054, 0.4024], ["La", 0.0392, 0.8907, 0.5074], ["Al", 0.0089, 0.0159, 0.1192], ["O", 0.3929, 0.5902, 0.3424], ["O", 0.7548, 0.7627, 0.0015], ["O", 0.7959, 0.8451, 0.2401], ["O", 0.7655, 0.0402, 0.8039], ["Al", 0.2802, 0.3787, 0.9559], ["O", 0.9794, 0.7356, 0.3519], ["O", 0.2198, 0.8843, 0.6294], ["Al", 0.2698, 0.6555, 0.2817], ["Al", 0.1515, 0.2027, 0.423], ["O", 0.4134, 0.3657, 0.0174]]}, "run_times": ["r²SCAN and HSE06 on the channel's crystal in our DFT code (8 atoms): 8 s on 16 vCPUs (Intel Xeon).", "melt and quench of the insulator on the channel with PET-MAD, 10 runs (280 atoms): 1,206 to 1,524 s each on 16 vCPUs (AMD EPYC, Intel Xeon).", "r²SCAN relaxation of the stack in our DFT code, 10 runs (376 atoms): 154 to 512 s each on 16 vCPUs (AMD EPYC, Intel Xeon).", "melt, quench and vibrations of the glass with PET-MAD, on its energy's gradient, 6 runs (110 atoms): 4,251 to 4,314 s each on 4 vCPUs (AMD EPYC).", "r²SCAN relaxation of the glass in our DFT code, 6 runs (110 atoms): 75 to 379 s each on 16 vCPUs (AMD EPYC, Intel Xeon).", "levels of the glass in our DFT code, once with HSE06 and twice with dielectric-dependent PBE0, 6 runs (110 atoms): 180 to 323 s each on 16 vCPUs (AMD EPYC)."]}